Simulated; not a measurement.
{"formula": "Ba2MgO3", "space_group": "C2/c", "property": "electronic permittivity and Born charges", "method": {"name": "HSE06 perturbation theory, with the ions held, on the structure from r²SCAN", "program": "dft", "known_error": "In our tests of HSE06 on 19 crystals without moments, the electronic permittivity was typically 2% from the measured one, and at worst 35% too low."}, "notes": ["Those differ slightly, which adds to the error of any difference between the runs, and can by itself fail a check.", "The indices and the reflectance, at normal incidence, hold well below the gap and above the vibrations, and the polarisability is by Clausius and Mossotti's relation. A single permittivity is a mean over directions, and the single index and the reflectance follow from the mean electronic permittivity. The principal indices are listed lowest first, and the birefringence is their spread.", "Tensors have x along a and y in the plane of a and b, and a Born tensor is that of the atom at its site's listed position, with a row for each direction of the field. An element's sites are numbered in the structure's order.", "The structure's stability wasn't tested in HSE06.", "The remaining notes are on the crystal's structure and ground state.", "The gap in r²SCAN is typically 20 to 30% too narrow, by our tests."], "caution": "Some of these results are doubtful; see the notes after them.", "values": {"electronic_permittivity": 3.54, "refractive_index": 1.88, "principal_refractive_indices": [1.871, 1.884, 1.892], "birefringence": 0.02, "reflectance_below_the_gap": 0.094, "electronic_polarisability_Å3_per_formula_unit": 11.6, "electronic_permittivity_tensor": [[3.5, 0, 0.01], [0, 3.55, 0], [0.01, 0, 3.58]], "born_charges_e": [{"site": "Ba1", "mean": 2.63, "tensor": [[2.55, -0.03, 0.04], [-0.01, 2.57, 0.05], [0.09, 0.12, 2.78]]}, {"site": "Ba2", "mean": 2.61, "tensor": [[2.48, 0.05, -0.04], [0.04, 2.6, -0.02], [-0.09, -0.08, 2.76]]}, {"site": "Mg", "mean": 1.77, "tensor": [[1.67, -0.01, -0.01], [-0.05, 1.85, 0.06], [0, 0.04, 1.8]]}, {"site": "O1", "mean": -2.24, "tensor": [[-2.21, 0, -0.11], [0, -2.14, 0], [-0.16, 0, -2.36]]}, {"site": "O2", "mean": -2.21, "tensor": [[-2.16, 0, 0.12], [0, -2.06, 0], [0.12, 0, -2.42]]}, {"site": "O3", "mean": -2.4, "tensor": [[-2.36, -0.06, -0.05], [-0.04, -2.38, -0.04], [-0.05, 0.02, -2.46]]}, {"site": "O4", "mean": -2.39, "tensor": [[-2.16, 0, 0.05], [-0.01, -2.54, -0.1], [0.07, -0.17, -2.47]]}]}, "structure": {"cell": {"a": 5.905, "b": 11.415, "c": 12.616, "beta": 93}, "sites": [["Ba", "8f", 0.2358, 0.2054, 0.3496], ["Ba", "8f", 0.2417, 0.1064, 0.9247], ["Mg", "8f", 0.2342, 0.4992, 0.8342], ["O", "4e", 0, 0.002, 0.25], ["O", "4e", 0, 0.413, 0.25], ["O", "8f", 0.1758, 0.3319, 0.8677], ["O", "8f", 0.2214, 0.0973, 0.5368]], "relaxed_in": "r²SCAN", "starting_structure": "a calculated one from the Materials Project"}, "ground_state": {"method": "r²SCAN", "program": "dft", "energy_above_hull_meV_per_atom": 31, "magnetic_order": "none"}, "notes_on_the_results": {"notes": ["The field's k-mesh was a little too coarse. So HSE06's response is corrected by two thirds of the change that r²SCAN shows from that mesh to a converged one, since HSE06's electronic permittivity changed by about that share in our tests. Uncorrected, the mean electronic permittivity is 3.52."]}, "run_times": {"this_property": ["HSE06 single point (24 atoms, 9 k-points): 15 s on 16 vCPUs (AMD EPYC).", "HSE06 DFPT permittivity and Born charges with their ground state (24 atoms, 9 k-points): 13 min on 16 vCPUs (AMD EPYC).", "r²SCAN DFPT permittivity and Born charges with their ground state (24 atoms, 9 k-points): 62 s on 16 vCPUs (AMD EPYC).", "r²SCAN DFPT permittivity and Born charges with their ground state (24 atoms, 24 k-points, further k-points of its own for the field's response): 41 s on 16 vCPUs (AMD EPYC).", "Together these used 3.9 vCPU-hours."]}}